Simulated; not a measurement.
{"series": "dissociative adsorption, as the face changes (reaction: Si₃H₈(g) → Si₂H₅* + SiH₃*; crystal: Ge; cover of the other sites: H)", "what_changes": "the face", "about": "These values are gathered from the members' own records, and the series may have further members that aren't given here. A pair of members is compared in the methods that have both. The methods disagree on it if two put it in opposite orders, each by more than any stated margin, and it's otherwise too close to tell if one is within that margin. Signs are counted likewise. A percentage is null where the mean size is within the margin. Agreement between methods doesn't show that they're right.", "quantities": [{"quantity": "the barrier from the lowest earlier minimum on the surface to the saddle, in eV", "methods_and_checks": ["Plane-wave PAW DFT on slabs in the DFT code, with no zero-point terms. A learned potential proposed the structures, r²SCAN+rVV10 converged them, and any other method is a single point on those. This sort of step missed our check against measurements. Against 3 measured activation energies of hydrides' and HCl's sticking on Si(001) and Ge(001), with zero-point terms added and the lowest of our mechanisms for each, r²SCAN+rVV10 was off by 0.33 eV on average (98% of their mean size), and too low in each. On the same structures the error was 0.26 eV (77%) in HSE06-D3(BJ), 0.21 eV (62%) in rev-vdW-DF2, 0.19 eV (57%) in RPBE. An apparent activation energy of sticking is only a rough measure of the saddle's energy from the gas. RPBE has no dispersion term, so can put a state that dispersion binds, as it does a large adsorbed molecule, far too high. The methods' agreement is therefore also counted without it. A value “on a cluster” is a hybrid's on the slab, corrected to the named method on a cluster that is cut from it, and so isn't independent of that hybrid's."], "members": [{"member": "(001)-2×1, at the two atoms of one dimer (bare Ge and bare Ge)", "note": "Its own record lists a doubt.", "r²SCAN+rVV10": 0.31, "HSE06-D3(BJ)": 0.21, "rev-vdW-DF2": 0.34, "RPBE": 0.82, "ωB97M-V on a cluster": 0.26}, {"member": "(110), at two bonded surface atoms (bare Ge and bare Ge)", "r²SCAN+rVV10": 0.81, "HSE06-D3(BJ)": 0.81, "rev-vdW-DF2": 0.93, "RPBE": 0.96, "ωB97M-V on a cluster": 0.98}], "agreement": {"margin": 0.03, "all methods but RPBE and ωB97M-V on a cluster": {"on_each_member's_sign": {"agree": 2, "disagree": 0}, "on_each_pair's_order": {"agree": 1, "disagree": 0}}, "all methods": {"on_each_member's_sign": {"agree": 2, "disagree": 0}, "on_each_pair's_order": {"agree": 1, "disagree": 0}}, "HSE06-D3(BJ) against r²SCAN+rVV10": {"on_each_member's_sign": {"agree": 2, "disagree": 0}, "on_each_pair's_order": {"agree": 1, "disagree": 0}, "mean_difference": -0.05, "mean_absolute_difference_as_percent_of_the_mean_size": 8.9, "mean_absolute_difference_in_changes_between_members_as_percent_of_their_mean_size": 20.0}, "rev-vdW-DF2 against r²SCAN+rVV10": {"on_each_member's_sign": {"agree": 2, "disagree": 0}, "on_each_pair's_order": {"agree": 1, "disagree": 0}, "mean_difference": 0.075, "mean_absolute_difference_as_percent_of_the_mean_size": 13.4, "mean_absolute_difference_in_changes_between_members_as_percent_of_their_mean_size": 18.0}, "RPBE against r²SCAN+rVV10": {"on_each_member's_sign": {"agree": 2, "disagree": 0}, "on_each_pair's_order": {"agree": 1, "disagree": 0}, "mean_difference": 0.33, "mean_absolute_difference_as_percent_of_the_mean_size": 58.9, "mean_absolute_difference_in_changes_between_members_as_percent_of_their_mean_size": 72.0}, "ωB97M-V on a cluster against r²SCAN+rVV10": {"on_each_member's_sign": {"agree": 2, "disagree": 0}, "on_each_pair's_order": {"agree": 1, "disagree": 0}, "mean_difference": 0.06, "mean_absolute_difference_as_percent_of_the_mean_size": 19.6, "mean_absolute_difference_in_changes_between_members_as_percent_of_their_mean_size": 44.0}}}, {"quantity": "the largest rise on the whole way from the reactants to the products, any desorption included, in eV", "methods_and_checks": ["Plane-wave PAW DFT on slabs in the DFT code, with no zero-point terms. A learned potential proposed the structures, r²SCAN+rVV10 converged them, and any other method is a single point on those. This sort of step missed our check against measurements. Against 3 measured activation energies of hydrides' and HCl's sticking on Si(001) and Ge(001), with zero-point terms added and the lowest of our mechanisms for each, r²SCAN+rVV10 was off by 0.33 eV on average (98% of their mean size), and too low in each. On the same structures the error was 0.26 eV (77%) in HSE06-D3(BJ), 0.21 eV (62%) in rev-vdW-DF2, 0.19 eV (57%) in RPBE. An apparent activation energy of sticking is only a rough measure of the saddle's energy from the gas. RPBE has no dispersion term, so can put a state that dispersion binds, as it does a large adsorbed molecule, far too high. The methods' agreement is therefore also counted without it. A value “on a cluster” is a hybrid's on the slab, corrected to the named method on a cluster that is cut from it, and so isn't independent of that hybrid's."], "members": [{"member": "(001)-2×1, at the two atoms of one dimer (bare Ge and bare Ge)", "note": "Its own record lists a doubt.", "r²SCAN+rVV10": 0.31, "HSE06-D3(BJ)": 0.21, "rev-vdW-DF2": 0.34, "RPBE": 0.99, "ωB97M-V on a cluster": 0.26}, {"member": "(110), at two bonded surface atoms (bare Ge and bare Ge)", "r²SCAN+rVV10": 0.81, "HSE06-D3(BJ)": 0.81, "rev-vdW-DF2": 0.93, "RPBE": 1.28, "ωB97M-V on a cluster": 0.98}], "agreement": {"margin": 0.03, "all methods but RPBE and ωB97M-V on a cluster": {"on_each_member's_sign": {"agree": 2, "disagree": 0}, "on_each_pair's_order": {"agree": 1, "disagree": 0}}, "all methods": {"on_each_member's_sign": {"agree": 2, "disagree": 0}, "on_each_pair's_order": {"agree": 1, "disagree": 0}}, "HSE06-D3(BJ) against r²SCAN+rVV10": {"on_each_member's_sign": {"agree": 2, "disagree": 0}, "on_each_pair's_order": {"agree": 1, "disagree": 0}, "mean_difference": -0.05, "mean_absolute_difference_as_percent_of_the_mean_size": 8.9, "mean_absolute_difference_in_changes_between_members_as_percent_of_their_mean_size": 20.0}, "rev-vdW-DF2 against r²SCAN+rVV10": {"on_each_member's_sign": {"agree": 2, "disagree": 0}, "on_each_pair's_order": {"agree": 1, "disagree": 0}, "mean_difference": 0.075, "mean_absolute_difference_as_percent_of_the_mean_size": 13.4, "mean_absolute_difference_in_changes_between_members_as_percent_of_their_mean_size": 18.0}, "RPBE against r²SCAN+rVV10": {"on_each_member's_sign": {"agree": 2, "disagree": 0}, "on_each_pair's_order": {"agree": 1, "disagree": 0}, "mean_difference": 0.575, "mean_absolute_difference_as_percent_of_the_mean_size": 102.7, "mean_absolute_difference_in_changes_between_members_as_percent_of_their_mean_size": 42.0}, "ωB97M-V on a cluster against r²SCAN+rVV10": {"on_each_member's_sign": {"agree": 2, "disagree": 0}, "on_each_pair's_order": {"agree": 1, "disagree": 0}, "mean_difference": 0.06, "mean_absolute_difference_as_percent_of_the_mean_size": 19.6, "mean_absolute_difference_in_changes_between_members_as_percent_of_their_mean_size": 44.0}}}, {"quantity": "the saddle's energy from the gas, in eV", "methods_and_checks": ["Plane-wave PAW DFT on slabs in the DFT code, with no zero-point terms. A learned potential proposed the structures, r²SCAN+rVV10 converged them, and any other method is a single point on those. This sort of step missed our check against measurements. Against 3 measured activation energies of hydrides' and HCl's sticking on Si(001) and Ge(001), with zero-point terms added and the lowest of our mechanisms for each, r²SCAN+rVV10 was off by 0.33 eV on average (98% of their mean size), and too low in each. On the same structures the error was 0.26 eV (77%) in HSE06-D3(BJ), 0.21 eV (62%) in rev-vdW-DF2, 0.19 eV (57%) in RPBE. An apparent activation energy of sticking is only a rough measure of the saddle's energy from the gas. RPBE has no dispersion term, so can put a state that dispersion binds, as it does a large adsorbed molecule, far too high. The methods' agreement is therefore also counted without it. A value “on a cluster” is a hybrid's on the slab, corrected to the named method on a cluster that is cut from it, and so isn't independent of that hybrid's."], "members": [{"member": "(001)-2×1, at the two atoms of one dimer (bare Ge and bare Ge)", "note": "Its own record lists a doubt.", "r²SCAN+rVV10": -0.21, "HSE06-D3(BJ)": -0.51, "rev-vdW-DF2": -0.14, "RPBE": 0.99, "ωB97M-V on a cluster": -0.4}, {"member": "(110), at two bonded surface atoms (bare Ge and bare Ge)", "r²SCAN+rVV10": 0.27, "HSE06-D3(BJ)": 0.04, "rev-vdW-DF2": 0.45, "RPBE": 1.28, "ωB97M-V on a cluster": 0.3}], "agreement": {"margin": 0.03, "all methods but RPBE and ωB97M-V on a cluster": {"on_each_member's_sign": {"agree": 2, "disagree": 0}, "on_each_pair's_order": {"agree": 1, "disagree": 0}}, "all methods": {"on_each_member's_sign": {"agree": 1, "disagree": 1}, "on_each_pair's_order": {"agree": 1, "disagree": 0}}, "HSE06-D3(BJ) against r²SCAN+rVV10": {"on_each_member's_sign": {"agree": 2, "disagree": 0}, "on_each_pair's_order": {"agree": 1, "disagree": 0}, "mean_difference": -0.265, "mean_absolute_difference_as_percent_of_the_mean_size": 110.4, "mean_absolute_difference_in_changes_between_members_as_percent_of_their_mean_size": 14.6}, "rev-vdW-DF2 against r²SCAN+rVV10": {"on_each_member's_sign": {"agree": 2, "disagree": 0}, "on_each_pair's_order": {"agree": 1, "disagree": 0}, "mean_difference": 0.125, "mean_absolute_difference_as_percent_of_the_mean_size": 52.1, "mean_absolute_difference_in_changes_between_members_as_percent_of_their_mean_size": 22.9}, "RPBE against r²SCAN+rVV10": {"on_each_member's_sign": {"agree": 1, "disagree": 1}, "on_each_pair's_order": {"agree": 1, "disagree": 0}, "mean_difference": 1.1, "mean_absolute_difference_as_percent_of_the_mean_size": 460.4, "mean_absolute_difference_in_changes_between_members_as_percent_of_their_mean_size": 39.6}, "ωB97M-V on a cluster against r²SCAN+rVV10": {"on_each_member's_sign": {"agree": 2, "disagree": 0}, "on_each_pair's_order": {"agree": 1, "disagree": 0}, "mean_difference": -0.08, "mean_absolute_difference_as_percent_of_the_mean_size": 45.8, "mean_absolute_difference_in_changes_between_members_as_percent_of_their_mean_size": 45.8}}}, {"quantity": "the adsorption energy, in eV", "methods_and_checks": ["Plane-wave PAW DFT on slabs in the DFT code, with no zero-point terms. A learned potential proposed the structures, r²SCAN+rVV10 converged them, and any other method is a single point on those. This sort of step missed our check against measurements. Against 3 measured activation energies of hydrides' and HCl's sticking on Si(001) and Ge(001), with zero-point terms added and the lowest of our mechanisms for each, r²SCAN+rVV10 was off by 0.33 eV on average (98% of their mean size), and too low in each. On the same structures the error was 0.26 eV (77%) in HSE06-D3(BJ), 0.21 eV (62%) in rev-vdW-DF2, 0.19 eV (57%) in RPBE. An apparent activation energy of sticking is only a rough measure of the saddle's energy from the gas. RPBE has no dispersion term, so can put a state that dispersion binds, as it does a large adsorbed molecule, far too high. The methods' agreement is therefore also counted without it. A value “on a cluster” is a hybrid's on the slab, corrected to the named method on a cluster that is cut from it, and so isn't independent of that hybrid's."], "members": [{"member": "(001)-2×1, at the two atoms of one dimer (bare Ge and bare Ge)", "note": "Its own record lists a doubt.", "r²SCAN+rVV10": -0.52, "HSE06-D3(BJ)": -0.72, "rev-vdW-DF2": -0.47, "RPBE": 0.17, "ωB97M-V on a cluster": -0.66}, {"member": "(110), at two bonded surface atoms (bare Ge and bare Ge)", "r²SCAN+rVV10": -0.54, "HSE06-D3(BJ)": -0.77, "rev-vdW-DF2": -0.48, "RPBE": 0.32, "ωB97M-V on a cluster": -0.68}], "agreement": {"margin": 0.03, "all methods but RPBE and ωB97M-V on a cluster": {"on_each_member's_sign": {"agree": 2, "disagree": 0}, "on_each_pair's_order": {"agree": 0, "disagree": 0, "too_close_to_tell": 1}}, "all methods": {"on_each_member's_sign": {"agree": 0, "disagree": 2}, "on_each_pair's_order": {"agree": 0, "disagree": 1}}, "HSE06-D3(BJ) against r²SCAN+rVV10": {"on_each_member's_sign": {"agree": 2, "disagree": 0}, "on_each_pair's_order": {"agree": 0, "disagree": 0, "too_close_to_tell": 1}, "mean_difference": -0.215, "mean_absolute_difference_as_percent_of_the_mean_size": 40.6, "mean_absolute_difference_in_changes_between_members_as_percent_of_their_mean_size": null}, "rev-vdW-DF2 against r²SCAN+rVV10": {"on_each_member's_sign": {"agree": 2, "disagree": 0}, "on_each_pair's_order": {"agree": 0, "disagree": 0, "too_close_to_tell": 1}, "mean_difference": 0.055, "mean_absolute_difference_as_percent_of_the_mean_size": 10.4, "mean_absolute_difference_in_changes_between_members_as_percent_of_their_mean_size": null}, "RPBE against r²SCAN+rVV10": {"on_each_member's_sign": {"agree": 0, "disagree": 2}, "on_each_pair's_order": {"agree": 0, "disagree": 0, "too_close_to_tell": 1}, "mean_difference": 0.775, "mean_absolute_difference_as_percent_of_the_mean_size": 146.2, "mean_absolute_difference_in_changes_between_members_as_percent_of_their_mean_size": null}, "ωB97M-V on a cluster against r²SCAN+rVV10": {"on_each_member's_sign": {"agree": 2, "disagree": 0}, "on_each_pair's_order": {"agree": 0, "disagree": 0, "too_close_to_tell": 1}, "mean_difference": -0.14, "mean_absolute_difference_as_percent_of_the_mean_size": 26.4, "mean_absolute_difference_in_changes_between_members_as_percent_of_their_mean_size": null}}}, {"quantity": "the reaction energy, in eV", "methods_and_checks": ["Plane-wave PAW DFT on slabs in the DFT code, with no zero-point terms. A learned potential proposed the structures, r²SCAN+rVV10 converged them, and any other method is a single point on those. This sort of step missed our check against measurements. Against 3 measured activation energies of hydrides' and HCl's sticking on Si(001) and Ge(001), with zero-point terms added and the lowest of our mechanisms for each, r²SCAN+rVV10 was off by 0.33 eV on average (98% of their mean size), and too low in each. On the same structures the error was 0.26 eV (77%) in HSE06-D3(BJ), 0.21 eV (62%) in rev-vdW-DF2, 0.19 eV (57%) in RPBE. An apparent activation energy of sticking is only a rough measure of the saddle's energy from the gas. RPBE has no dispersion term, so can put a state that dispersion binds, as it does a large adsorbed molecule, far too high. The methods' agreement is therefore also counted without it. A value “on a cluster” is a hybrid's on the slab, corrected to the named method on a cluster that is cut from it, and so isn't independent of that hybrid's."], "members": [{"member": "(001)-2×1, at the two atoms of one dimer (bare Ge and bare Ge)", "note": "Its own record lists a doubt.", "r²SCAN+rVV10": -2.23, "HSE06-D3(BJ)": -2.5, "rev-vdW-DF2": -1.87, "RPBE": -1.04}, {"member": "(110), at two bonded surface atoms (bare Ge and bare Ge)", "r²SCAN+rVV10": -2.06, "HSE06-D3(BJ)": -2.34, "rev-vdW-DF2": -1.65, "RPBE": -0.7}], "agreement": {"margin": 0.03, "all methods but RPBE": {"on_each_member's_sign": {"agree": 2, "disagree": 0}, "on_each_pair's_order": {"agree": 1, "disagree": 0}}, "all methods": {"on_each_member's_sign": {"agree": 2, "disagree": 0}, "on_each_pair's_order": {"agree": 1, "disagree": 0}}, "HSE06-D3(BJ) against r²SCAN+rVV10": {"on_each_member's_sign": {"agree": 2, "disagree": 0}, "on_each_pair's_order": {"agree": 1, "disagree": 0}, "mean_difference": -0.275, "mean_absolute_difference_as_percent_of_the_mean_size": 12.8, "mean_absolute_difference_in_changes_between_members_as_percent_of_their_mean_size": 5.9}, "rev-vdW-DF2 against r²SCAN+rVV10": {"on_each_member's_sign": {"agree": 2, "disagree": 0}, "on_each_pair's_order": {"agree": 1, "disagree": 0}, "mean_difference": 0.385, "mean_absolute_difference_as_percent_of_the_mean_size": 17.9, "mean_absolute_difference_in_changes_between_members_as_percent_of_their_mean_size": 29.4}, "RPBE against r²SCAN+rVV10": {"on_each_member's_sign": {"agree": 2, "disagree": 0}, "on_each_pair's_order": {"agree": 1, "disagree": 0}, "mean_difference": 1.27, "mean_absolute_difference_as_percent_of_the_mean_size": 59.4, "mean_absolute_difference_in_changes_between_members_as_percent_of_their_mean_size": 100.0}}}]}